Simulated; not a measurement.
{"formula": "Ho4Sb3", "space_group": "I-43d", "property": "optical response and colour of a metal", "method": {"name": "r²SCAN+rVV10", "program": "our DFT code", "known_error": "In our tests on 21 metals, its reflectance near 633 nm missed the measured one by 4 percentage points in the median, but by 19 to 28 in copper, TiN and AuAl₂, and in an earlier test by 38 in VN."}, "notes": ["The spectrum is that of independent particles, without local fields or spin–orbit coupling. The free electrons' damping isn't calculated, but taken as 0.1 eV. The transitions between bands are smeared by 0.1 eV, and their lifetimes, which would smooth peaks and dips, are left out.", "A reflectance is a flat surface's at normal incidence, and the colour is that of its mirror reflection in daylight. They and ε are means over polarisations. The film is free-standing and has that mean ε, and the sunlight is AM1.5G. The sphere is far smaller than the wavelength, and a value for a range is a mean over photon energy. The dip is the lowest clear local minimum from 390 to 750 nm, and its place is only rough.", "The 4f electrons of Ho are held in the core, so every transition from or to them is missing.", "The lowest plasmon is taken as the first energy at which ε₁ rises through zero with an ε₂ under 2, or under 5 if that zero is sharp. The strongest peak of energy loss can lie far higher. Over 8 eV ε₁ often grazes zero, so the plasmon can be many eV wide, and another zero could have counted. Its energy hasn't been tested against measurement.", "The remaining notes are on the crystal's structure and ground state.", "Ho is calculated as trivalent, with its 4f electrons held in the core, so their moment and levels are left out. Its PAW file is pslibrary's, regenerated with an added f projector that was set by agreement with VASP.", "The ground state's values with spin–orbit coupling are our DFT code's without it, plus the changes that VASP finds in r²SCAN, since our DFT code can't add it with our PAW files that hold 4f electrons in the core."], "structure": {"cell": {"a": 9.072}, "sites": [["Ho", "16c", 0.0723, 0.0723, 0.0723], ["Sb", "12a", 0.375, 0, 0.25]], "relaxed_in": "r²SCAN+rVV10", "starting_structure": "a measured one from the Crystallography Open Database"}, "values": {"unscreened_plasma_energy_of_free_electrons_eV": 2.39, "lowest_plasmon_eV": 15.61, "interband_onset_eV": null, "reflectance_percent": {"450 nm": 38, "550 nm": 34, "633 nm": 41, "650 nm": 40}, "permittivity_at_633_nm": {"ε1": 2.5, "ε2": 12}, "dip_in_reflectance": {"wavelength_nm": 570, "reflectance_percent": 33}, "interband_ε2": {"0.5 eV": 87, "0.75 eV": 15, "1 eV": 11, "1.25 eV": 18, "1.5 eV": 15, "2 eV": 11, "3 eV": 12, "5 eV": 11}, "colour_CIELAB": {"L*": 66, "a*": 6, "b*": -3, "C*": 7}, "sunlight_absorbed_by_an_opaque_piece_percent": 54, "daylight_through_a_10_nm_film_percent": 43, "absorption_of_a_small_sphere_in_water_um2_per_um3": {"400 to 700 nm": 15, "700 to 1350 nm": 9.2}, "mean_interband_ε2_from_800_to_2500_nm": 22}, "ground_state": {"method": "r²SCAN+rVV10", "program": "our DFT code", "energy_above_hull_meV_per_atom": 40, "magnetic_order_without_4f_moments": "none"}, "notes_on_the_results": {"notes": ["The mean ε₁ first rises through zero at 0.19 eV, but with an ε₂ of 190 that is too damped to count as a plasmon. The lowest zero that is sharp, or has little loss, is the plasmon at 15.61 eV.", "Up to 8 eV, the mean ε₂ of the transitions between bands has local peaks of 18 at 1.3 eV and 12 at 3.0 eV. It is already over 1 at 0.3 eV, the lowest energy that is looked at, so no onset is given. A clear window, in which it stays under 1 just above the plasmon, is looked for only where the plasmon lies under 5 eV.", "Between 0.5 and 5 eV, a small sphere of it in water absorbs with its most prominent peak at 2.08 eV, where its cross-section for each volume is 18 μm² per μm³ and ε is 1.9 + 9.1i. By 5 eV that cross-section has risen further, to 44. The sphere's plasmon needs ε₁ near −3.5 and a small ε₂."]}, "run_times": {"this_property": ["Our DFT code, r²SCAN+rVV10 single point with independent-particle optics (14 atoms, 6×6×6 k-mesh, 143 empty bands, k·p interpolation between the k-points): 18 min on 4 vCPUs (AMD EPYC)."]}}